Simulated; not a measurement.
{"formula": "Ca2PtSn3", "space_group": "Fmmm", "property": "electric field gradients and quadrupole couplings", "method": {"name": "r²SCAN", "program": "dft", "known_error": "These runs use's own PAW data, which differ from the ground state's."}, "notes": ["The gradients are for atoms at rest. Vzz is the tensor's principal value of largest size. A coupling is the size of eQVzz/h, for the isotope's tabulated quadrupole moment Q (Stone, IAEA, INDC(NDS)-0833, 2021). A site's number counts its element's sites in the structure's order.", "Spin–orbit coupling is left out, which can move the gradients at and beside Pt and Sn. In our tests it moved some heavy elements' by next to nothing, and Bi's in Bi₂Se₃ by over half.", "We haven't compared a gradient at Pt with measurement, so the known error doesn't cover it."], "caution": "Some of these results are doubtful; see the notes after them.", "values": {"sites": {"Ca1": {"Vzz_1e21_V_per_m2": 0.55, "asymmetry": 0.23, "isotope": "43Ca", "quadrupole_coupling_size_MHz": 0.547, "highest_NQR_line_MHz": 0.117}, "Ca2": {"Vzz_1e21_V_per_m2": -0.66, "asymmetry": 0.5, "isotope": "43Ca", "quadrupole_coupling_size_MHz": 0.653, "highest_NQR_line_MHz": 0.136}, "Pt": {"Vzz_1e21_V_per_m2": 22.0, "asymmetry": 0.05, "Vzz_axis": "along b"}, "Sn1": {"Vzz_1e21_V_per_m2": -10.1, "asymmetry": 0.29}, "Sn2": {"Vzz_1e21_V_per_m2": -8.13, "asymmetry": 0.93}}}, "structure": {"cell": {"a": 9.313, "b": 8.669, "c": 16.04}, "sites": [["Ca", "8f", 0.25, 0.25, 0.25], ["Ca", "8h", 0, 0.2399, 0], ["Pt", "8i", 0, 0, 0.1653], ["Sn", "8i", 0, 0, 0.3261], ["Sn", "16n", 0.2574, 0, 0.4133]], "relaxed_in": "r²SCAN", "starting_structure": "a guess, made by putting other elements into a known structure and scaling its cell"}, "ground_state": {"method": "r²SCAN", "program": "dft", "energy_above_hull_meV_per_atom": 111, "magnetic_order": "none"}, "notes_on_the_results": {"notes": ["By Löwdin's projections in the DFT code, Pt's d orbitals hold 9.19 electrons, and dxy + dx²−y² − (dxz + dyz)/2 − dz² is −0.16, with z along the axis of Vzz. These counts move charge from anions to cations, so they compare only between sites with like neighbours, and to about 0.03 electron. A positive imbalance makes Vzz more positive, but uneven p orbitals, which aren't counted, often outweigh it.", "The gradient at Pt is what is left of large parts that cancel.", "At Ca1, Ca2, Sn1 and Sn2, a coarser mesh of k-points may change the gradient by up to a quarter, or by 0.04 × 10²¹ V/m² where it is small.", "Where the asymmetry is near 1, Vzz's sign and axis say little."]}, "run_times": {"this_property": ["r²SCAN single point with electric field gradients (12 atoms, 600 k-points): 3.9 min on 4 vCPUs (Intel Xeon).", "r²SCAN single point with electric field gradients on a coarser k-mesh as a check (12 atoms, 252 k-points): 45 s on 4 vCPUs (Intel Xeon).", "r²SCAN single point (12 atoms, 252 k-points): 88 s on 4 vCPUs (Intel Xeon).", "Together these used 25 vCPU-minutes."]}}